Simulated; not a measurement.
{"formula": "CuAlSeS", "space_group": "I2_12_12_1", "property": "point defect", "of": {"defect": "Mg on Cu's site"}, "method": {"name": "r²SCAN supercell at one k-point, searched from several starting structures in PBEsol, corrected for its size, and set against HSE06's band edges", "program": "VASP 6.6.1, with our DFT code for the band edges and the permittivity, and pydefect 0.10.1 for the correction"}, "notes": ["Charges from +1 to −1 were calculated, in a supercell of 48 atoms whose images lie 10.2 Å apart. There, at one mean-value k-point, away from Γ, VASP relaxed eleven defect structures with PBEsol, and then, with r²SCAN, the best at each charge that the defect held. A relaxation stops, often at its first step in the second functional, once it is predicted to gain under 4 meV more in the first or 8 meV in the second, and that gain is counted. One that runs out of steps may have up to 50 meV left. The size correction (after Kumagai and Oba) uses a static permittivity of 8.3 to 8.6 by axis.", "This Mg has its usual valence at a charge of +1, so at −1 the last electrons may be trapped on the host's atoms beside it, or lie in its own 3s shell. Only the nearest neighbours are listed, so longer bonds may be left out. HSE06 often makes so wide a gap too narrow, by a few tenths of an eV or, in the widest, by over 2 eV, so levels may lie further from one edge or both than is given, and one just inside the true gap may be missed. The edges' error also passes into the formation energies of charged states, and of those with a shallow or localised carrier.", "The remaining notes are on the crystal's structure and ground state.", "r²SCAN puts Cu's and Ag's filled d levels too high, so such a compound's gap is typically 0.6 to 1.1 eV too narrow, and can close."], "values": {"host_band_gap_eV": 2.62, "stable_charges": [1, -1], "transition_levels": [{"charges": "+1/-1", "above_valence_band_eV": 2.47, "below_conduction_band_eV": 0.15}], "formation_energy_with_fermi_level_at_valence_band_top_eV": {"+1": -0.55, "-1": 4.4}, "formation_energy_with_fermi_level_in_mid_gap_eV": 0.76, "growth_for_these_energies": {"favours_the_defect": "most", "chemical_potentials_from_elements_at_0_K_eV": {"Mg": -2.15, "Cu": 0.0}, "in_equilibrium_with": ["the phases into which the crystal would decompose, in its place", "elemental Cu", "solid CuAlSe₂ from the Materials Project", "solid MgAl₂Se₄ (structure by analogy)"]}}, "structure": {"cell": {"a": 5.447, "b": 5.436, "c": 10.765}, "sites": [["Cu", "4c", 0, 0.25, 0.1395], ["Al", "4c", 0, 0.25, 0.6297], ["Se", "4b", 0.25, 0.4978, 0], ["S", "4a", 0.2614, 0, 0.25]], "relaxed_in": "r²SCAN", "starting_structure": "a calculated one from the Materials Project"}, "ground_state": {"method": "r²SCAN", "program": "our DFT code", "energy_above_hull_meV_per_atom": 9, "magnetic_order": "none"}, "notes_on_the_results": {"notes": ["Aligned by the mean electrostatic potential, HSE06's valence-band top lies 0.76 eV below r²SCAN's, and its conduction-band bottom 0.04 eV above r²SCAN's, whose gap is 1.83 eV with the supercell's settings. Unless it is said below, a deep level stays put while those edges move, so its depth changes by that edge's shift.", "The level (+1/−1) takes more than one electron at once (negative U), and there the charge 0 lies 0.10 eV higher by a hydrogen-like estimate.", "At a charge of +1, it has 2 S at 2.43 Å and 2 Se at 2.51 Å, where Cu had 2 S at 2.30 Å and 2 Se at 2.43 Å. At a charge of −1, it has 2 S at 2.44 to 2.48 Å, 2 Se at 2.51 to 2.72 Å and 2 Al at 2.91 to 2.98 Å, where Cu had 2 S at 2.30 Å and 2 Se at 2.43 Å, and lies 0.5 Å off the site.", "These energies put the crystal 9 meV per atom above its competing phases of other formulas, which is within the functional's error, so it is taken as level with them, which narrows the chemical potentials' range or fixes them.", "With the Fermi level less than 0.55 eV above the valence-band top its energy is below zero, so it would form until it had pushed the Fermi level back."], "on_the_method": {"known_error": "Twenty donors' levels were 0.15 eV from measured ones on average, but the seven deeper than 0.1 eV were 0.4 off and the worst 1.4; formation energies were 0.5 eV off for Schottky and Frenkel pairs, nearly all in halides, and a like calculation of neutral oxygen vacancies was 0.8 eV off."}}, "run_times": {"this_property": ["Our DFT code, r²SCAN single point (8 atoms, 72 k-points): 6 s on 4 vCPUs (AMD EPYC 9R45).", "Our DFT code, HSE06 single point with band energies (8 atoms, 75 k-points, bands at 3 k-points): 55 s on 16 vCPUs (AMD EPYC).", "Our DFT code, r²SCAN single point with band energies (8 atoms, 128 k-points, bands at 4 k-points): 11 s on 4 vCPUs (AMD EPYC).", "Our DFT code, r²SCAN DFPT Γ-point phonons, permittivity and Born charges with their ground state (8 atoms, 96 k-points, further k-points of its own for the field's response): 32 s on 16 vCPUs (AMD EPYC).", "pydefect, finite-size charge corrections, 10 runs: 2 s each on 4 vCPUs (AMD EPYC), summing to 20 s.", "Its runs, timed or not, include those on the perfect crystal, and any on an element, but not those behind its hull of competing phases."]}}